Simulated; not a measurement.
{"formula": "FrMoF6", "space_group": "Immm", "property": "orbital make-up of the electronic states", "method": {"name": "r²SCAN+U (U = 2.7 eV on Mo), with Löwdin's projections of the states", "program": "our DFT code", "known_error": "In our tests on eleven compounds of Cr to Ni, VASP's U, which acts on other orbitals than our DFT code's, gave the d states 1 to 9 points more of the valence edge, in one made the lowest empty state another band's, and moved the d states' centre up by up to 0.4 eV and the anion's p down by up to 0.6 in the five where those were compared, while another choice of orbitals often changes a share by 10 to 60% of itself."}, "notes": ["Our DFT code projects the states on free atoms' orbitals, made orthogonal by Löwdin's method, and our own script averages over energy, so counts and shares are approximate.", "A shell's centre is the mean energy of the middle 80% of its filled states, over all its element's atoms, and its marks are the means around their 10% and 90% points. Its count includes its share of the bonds, so a formally empty shell has one too.", "What a shell has below the lowest energy that is counted, as in the 2s bands of N, O and F, is left out, so its count can be short.", "Energies are from the valence-band top, and states are counted down to −12 eV. A shell may have gaps between its marks, so its centre is a mean and needn't be a level. Weight in a distant band can pull a mark far out, and the centre too.", "The U lowers the filled states of the shell that it acts on and raises the empty ones, so these figures depend on its size.", "The shares of the highest filled and the lowest empty state are means over any states that are degenerate with them. Those within 0.3 eV can differ, since a flatter band nearby can outweigh that state.", "The rest of the states lies in shells that aren't named, such as most elements' outer s, or in no orbital, as between the atoms. Most metals' empty p shells aren't projected on, so their neighbours' counts and shares take in part of that weight.", "The values leave out spin–orbit coupling.", "The remaining notes are on the crystal's structure and ground state.", "Nearly all the compounds of Fr from which the hull is built are copies of like elements' compounds, so a missing competing phase is likelier than usual.", "The gap in r²SCAN+U may be too narrow, but a U on Mo or W can also open a gap in a crystal that is really a metal.", "r²SCAN+U can choose the wrong magnetic order, or give one to a crystal that really has none.", "A U can give moments to a compound with one d electron that really has none, as it does the metal SrVO₃, and VO₂, whose ions really pair.", "With a U, an order of the d orbitals can distort a crystal far more than it really does."], "caution": "The crystal's structure or ground state is in some doubt; see the notes after the results.", "structure": {"cell": {"a": 6.976, "b": 7.155, "c": 9.93}, "sites": [["Fr", "2a", 0, 0, 0], ["Mo", "2c", 0.5, 0.5, 0], ["F", "4i", 0, 0, 0.3078], ["F", "8n", 0.314, 0.3096, 0]], "relaxed_in": "r²SCAN+U (U = 2.7 eV on Mo)", "starting_structure": "a guess, made by putting other elements into another crystal's structure, with its cell estimated from like compounds, by learned potentials and a fit to DFT's volumes"}, "values": {"filled_shells": {"Mo 4d": {"electrons_per_atom": 3.1, "centre_eV": -5.41, "lower_mark_eV": -6.9, "upper_mark_eV": -0.2}, "F 2p": {"electrons_per_atom": 5.5, "centre_eV": -4.25, "lower_mark_eV": -6.2, "upper_mark_eV": -3.2}}, "shares_within_0.3_eV_of_the_valence_band_top_percent": {"Mo 4d": 52, "F 2p": 45, "the rest": 4}, "shares_within_0.3_eV_of_the_conduction_band_bottom_percent": {"Mo 4d": 67, "F 2p": 28, "the rest": 6}, "shares_of_the_highest_filled_state_percent": {"Mo 4d": 52, "F 2p": 45, "the rest": 3}, "shares_of_the_lowest_empty_state_percent": {"Mo 4d": 65, "F 2p": 27, "the rest": 8}, "other_spins_edge_below_the_valence_band_top_eV": 2.99, "other_spins_edge_above_the_conduction_band_bottom_eV": 0.53, "top_and_bottom_have_opposite_spins": false}, "ground_state": {"method": "r²SCAN+U", "program": "our DFT code", "energy_above_hull_meV_per_atom": 0, "magnetic_order": "ferromagnetic", "kind_of_order_is_decided_in_this_method": false}, "notes_on_the_results": {"notes": ["The remaining notes are on the crystal's structure and ground state.", "The crystal's relaxation began in space group Fm-3m with 8 atoms in the primitive cell, and didn't keep that symmetry.", "The magnetic order is undecided, since the lowest states are too close to rank with confidence.", "The electrons with a U may settle in several states, and this is the lowest that a search found in this cell."]}, "run_times": {"this_property": ["Our DFT code, r²SCAN+U single point with density of states (8 atoms, 5×5×5 k-mesh, 11×11×11 k-mesh for the density of states, spin-polarised): 68 s on 16 vCPUs (Intel Xeon)."]}}